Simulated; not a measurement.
{"formula": "Ag8ZnAl2", "space_group": "C2/m", "property": "electric field gradients and quadrupole couplings", "method": {"name": "r²SCAN", "program": "dft", "known_error": "In our tests on 74 crystals, 83 quadrupole couplings of various elements lay typically 10% from the measured ones, and within 25% four times in five, though small ones can be far off."}, "notes": ["The gradients are for atoms at rest. Vzz is the tensor's principal value of largest size. A coupling is the size of eQVzz/h, for the isotope's tabulated quadrupole moment Q (Stone, IAEA, INDC(NDS)-0833, 2021). A site's number counts its element's sites in the structure's order."], "caution": "Some of these results are doubtful; see the notes after them.", "values": {"sites": {"Ag1": {"Vzz_1e21_V_per_m2": 2.44, "asymmetry": 0.52}, "Ag2": {"Vzz_1e21_V_per_m2": -1.4, "asymmetry": 0.65}, "Ag3": {"Vzz_1e21_V_per_m2": 3.1, "asymmetry": 0.66}, "Ag4": {"Vzz_1e21_V_per_m2": 1.58, "asymmetry": 0.23}, "Zn": {"Vzz_1e21_V_per_m2": -0.77, "asymmetry": 0.6, "isotope": "67Zn", "quadrupole_coupling_size_MHz": 2.27, "highest_NQR_line_MHz": 0.643}, "Al": {"Vzz_1e21_V_per_m2": -0.6, "asymmetry": 0.07, "Vzz_axis": "at 23° to its shortest bond (to Ag)", "isotope": "27Al", "quadrupole_coupling_size_MHz": 2.11, "highest_NQR_line_MHz": 0.633}}}, "structure": {"cell": {"a": 14.247, "b": 4.169, "c": 6.416, "beta": 107.35}, "sites": [["Ag", "4i", 0.0966, 0, 0.4539], ["Ag", "4i", 0.1795, 0, 0.921], ["Ag", "4i", 0.3582, 0, 0.8023], ["Ag", "4i", 0.4538, 0, 0.2687], ["Zn", "2a", 0, 0, 0], ["Al", "4i", 0.2771, 0, 0.3578]], "relaxed_in": "r²SCAN", "starting_structure": "a calculated one from the Alexandria database"}, "ground_state": {"method": "r²SCAN", "program": "dft", "energy_above_hull_meV_per_atom": 29, "magnetic_order": "none"}, "notes_on_the_results": {"notes": ["By Löwdin's projections, Al's p orbital along the axis of Vzz holds 0.99 electrons, and the two across it 0.88 each on average. These counts move charge from anions to cations, so they compare only between sites with like neighbours, and to about 0.03 electron. In our tests an imbalance of under 0.2 electron followed the gradient poorly.", "At Ag1, Ag2, Ag3, Ag4 and Zn, a coarser mesh of k-points may change the gradient by up to a quarter, or by 0.04 × 10²¹ V/m² where it is small."]}, "run_times": {"this_property": ["r²SCAN single point with electric field gradients, 2 runs (11 atoms): 13 s (512 k-points) and 26 s (1,125 k-points) on 16 vCPUs (AMD EPYC).", "r²SCAN single point (11 atoms, 540 k-points): 20 s on 16 vCPUs (AMD EPYC).", "Together these used 16 vCPU-minutes."]}}